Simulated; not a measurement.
{"formula": "Bi2O2Se", "space_group": "I4/mmm", "property": "the electronic and static permittivities, Born charges and optical vibrations at Γ", "method": {"name": "the dielectric response, starting from the crystal as relaxed in HSE06+D3", "program": "our DFT code", "run_in": "HSE06+D3", "by_quantity": ["birefringence: HSE06+D3, of the electrons alone, at long wavelengths; in size", "refractive index: HSE06+D3, of the electrons alone, at long wavelengths"], "in_general": "Perturbation theory gives the electronic permittivity and, except in most magnets, the Born charges. Where it can't take the ground state's functional, another stands in. Harmonic vibrations give the ions' part. Against measurements, r²SCAN's electronic permittivity was typically 5% off (HSE06's 2%), at worst 31% high or 66% low, and the top frequency 3%. Across 120 crystals, r²SCAN's static permittivity was typically 4% off below 20, and 21% above. Our DFT code gives the electrons' response and force constants. A repeat uses VASP. Our own scripts take slopes where runs give only forces or Berry phases, impose symmetry and sum rules, find the modes, and apply Gonze and Lee's formulas."}, "caution": "Some of these results are doubtful; see the notes after them.", "structure": {"cell": {"a": 3.832, "c": 11.981}, "sites": [["Bi", "4e", 0, 0, 0.3545], ["O", "4d", 0, 0.5, 0.25], ["Se", "2a", 0, 0, 0]], "relaxed_in": "HSE06+D3", "starting_structure": "a calculated one from the Materials Project"}, "values": {"electronic_permittivity": 10.41, "static_permittivity": 128.6, "refractive_index": 3.226, "birefringence": 0.401, "lowest_optical_vibration_at_Γ_in_cm⁻¹": 61, "highest_vibration_at_Γ_without_the_longitudinal_shift_in_cm⁻¹": 461, "highest_vibration_at_Γ_with_the_longitudinal_shift_in_cm⁻¹": 548}, "notes_on_the_results": {"notes": ["Our DFT code calculated the response to a field and the vibrations at Γ by perturbation theory in HSE06+D3, for the relaxed crystal. The field's k-mesh was a little too coarse. So the response is corrected by two thirds of the change that r²SCAN shows from that mesh to a converged one, since HSE06's electronic permittivity changed by about that share in our tests. Uncorrected, its mean is 10.28.", "Electronic permittivity ε∞, with the ions held: 11.25 in the plane of a and b and 8.72 along c, with a mean of 10.41. Well below the gap and above the vibrations, the mean gives a refractive index of 3.226, and the birefringence is 0.401, with the lower index for a field along c.", "Born charges in e, as means over directions: Bi +5.92, O −4.02, Se −3.80 (principal values −4.22, −4.22 and −2.95).", "Static permittivity, with the ions free and the cell held: 150 in the plane of a and b and 86.3 along c, with a mean of 129. Of the 118 that the ions add to the mean, 83.6 comes from the vibration at 61 cm⁻¹ (kinetic energy 79% Se and 19% Bi) and 23.7 from that at 67 cm⁻¹ (79% Se and 19% Bi). The polar vibrations' mean frequency, weighted by what each adds and taken over inverse squares, is 65 cm⁻¹.", "Optical vibrations at Γ, without the longitudinal shift, in cm⁻¹: 61* (×2), 67*, 69 (×2), 176, 275* (×2), 383, 406*, 461 (×2). Those marked * are infrared-active. The lowest one's kinetic energy is 79% Se and 19% Bi, and the highest one's 100% O. With the field that a long polar wave brings, the highest frequency in any direction is 548 cm⁻¹, and that vibration's kinetic energy is 93% O."], "on_the_method": {"caveats": ["Our DFT code calculated the response to a field and the vibrations at Γ by perturbation theory in HSE06+D3, for the relaxed crystal. The field's k-mesh was a little too coarse. So the response is corrected by two thirds of the change that r²SCAN shows from that mesh to a converged one, since HSE06's electronic permittivity changed by about that share in our tests."]}}, "run_times": {"this_calculation": ["Our DFT code, HSE06+D3 DFPT Γ-point phonons with their ground state (5 atoms, 147 k-points): 2.3 min on 16 vCPUs (AMD EPYC).", "Our DFT code, HSE06 single point (5 atoms, 75 k-points): 12 s on 16 vCPUs (Intel Xeon).", "Our DFT code, HSE06 DFPT permittivity and Born charges with their ground state, 2 runs (5 atoms): 96 s (75 k-points) and 4.2 min (243 k-points) on 16 vCPUs.", "Our DFT code, r²SCAN DFPT permittivity and Born charges with their ground state (5 atoms, 243 k-points): 37 s on 4 vCPUs (AMD EPYC).", "Our DFT code, r²SCAN DFPT permittivity and Born charges with their ground state (5 atoms, 147 k-points, 1,728-point k-mesh for the field's response in a reduced basis, 4,608-point k-mesh for the sum of the electric susceptibility): 5.3 min on 16 vCPUs (Intel Xeon).", "Together these used 3.7 vCPU-hours."]}}